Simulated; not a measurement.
{"formula": "WSF4", "space_group": "Pca2_1", "property": "point defect", "of": {"defect": "S vacancy", "site_is_one_of": [["S", "4a", 0.0182, 0.0269, 0.0933], ["S", "4a", 0.1396, 0.559, 0.6008]]}, "method": {"name": "r²SCAN+rVV10 supercell at one k-point, searched from several starting structures in PBEsol, corrected for its size, and set against HSE06's band edges", "program": "VASP 6.6.1, with our DFT code for the band edges and the permittivity, and pydefect 0.10.1 for the correction", "known_error": "Seven anion vacancies' levels were 0.6 eV from measured ones on average; formation energies were 0.5 eV off for Schottky and Frenkel pairs, nearly all in halides, and a like calculation of neutral oxygen vacancies was 0.8 eV off."}, "notes": ["Only the nearest neighbours are listed, so longer bonds may be left out.", "The remaining notes are on the crystal's structure and ground state.", "The gap of a halide in r²SCAN+rVV10 is typically 25 to 35% too narrow, by our tests.", "With spin–orbit coupling a gap in r²SCAN+rVV10 is usually too narrow, so it needn't be nearer the real one than the gap without."], "caution": "Some of these results are doubtful; see the notes after them.", "values": {"stable_charges": null, "transition_levels": null, "formation_energy_with_fermi_level_at_valence_band_top_eV": null, "formation_energy_with_fermi_level_in_mid_gap_eV": null}, "structure": {"cell": {"a": 16.775, "b": 5.157, "c": 9.569}, "sites": [["W", "4a", 0.1241, 0.1507, 0], ["W", "4a", 0.1546, 0.4611, 0.3905], ["S", "4a", 0.0182, 0.0269, 0.0933], ["S", "4a", 0.1396, 0.559, 0.6008], ["F", "4a", 0.0628, 0.5908, 0.3106], ["F", "4a", 0.0985, 0.4795, 0.9361], ["F", "4a", 0.1111, 0.1308, 0.3829], ["F", "4a", 0.1148, 0.0233, 0.8211], ["F", "4a", 0.173, 0.3358, 0.1537], ["F", "4a", 0.2133, 0.7316, 0.3186], ["F", "4a", 0.1945, 0.8896, 0.0465], ["F", "4a", 0.2444, 0.2842, 0.8976]], "relaxed_in": "r²SCAN+rVV10", "starting_structure": "a measured one from the Crystallography Open Database"}, "ground_state": {"method": "r²SCAN+rVV10", "program": "our DFT code", "energy_above_hull_meV_per_atom": 46, "magnetic_order": "none"}, "notes_on_the_results": {"notes": ["Charges from +2 to 0 were calculated, in a supercell of 96 atoms whose images lie 10.3 Å apart. There, at one mean-value k-point, away from Γ, VASP relaxed eight defect structures with PBEsol, and then, with r²SCAN+rVV10, the best at each charge that the defect held. A relaxation stops, often at its first step in the second functional, once it is predicted to gain under 4 meV more in the first or 8 meV in the second, and that gain is counted. One that runs out of steps may have up to 50 meV left. The size correction (after Kumagai and Oba) uses a static permittivity taken as 3.8 to 5.0 by axis. In our DFT code's perturbation theory with r²SCAN a polar vibration is too near zero in frequency to fix the permittivity, and that vibration is taken as real and very soft.", "The band edges are HSE06's, by our DFT code, 4.2 eV apart. Aligned by the mean electrostatic potential, HSE06's valence-band top lies 0.50 eV below r²SCAN+rVV10's, and its conduction-band bottom 0.44 eV above r²SCAN+rVV10's, whose gap is 3.24 eV with the supercell's settings. These values leave out spin–orbit coupling, which narrows the ground state's gap by 0.13 eV. Unless it is said below, a deep level stays put while those edges move, so its depth changes by that edge's shift.", "The defect's levels aren't settled, since at a charge of 0 a run didn't finish or didn't settle, and at a charge of +2 the whole cell rearranged. Started from the same rearrangement, the perfect supercell gains nothing that matters in PBEsol, so the rearrangement is the defect's own, and reaches too far for this cell.", "The study goes on without counting those runs of the defect, so none of the numbers below is settled. That leaves no calculated state at a charge of +2, though one there may be stable. It may lie far lower, so any formation energy below may be far too high, and any charge beyond those that were calculated is a guess. As the Fermi level rises through the gap, the defect's charge goes from +1 to 0. (+1/0) lies 2.43 eV above the valence-band top and 1.75 eV below the conduction-band bottom.", "At a charge of +1, with one unpaired electron and 85% of the atoms' spin on one W, one F atom nearby moves 2.6 Å, into the empty site, and then has 1 W at 1.84 Å. At a charge of 0, one F atom nearby moves 2.0 Å towards the site, and then has 1 W at 1.83 Å.", "Formation energy, not settled: 2.70 eV with the Fermi level in mid-gap (0.61 eV at the valence-band top and 3.04 eV at the conduction-band bottom), under the conditions of growth that favour the defect most, with a chemical potential, counted from the element at 0 K, of 0.00 eV for S, in equilibrium with elemental S. These energies put the crystal 46 meV per atom above its competing phases of other formulas, so it is taken as level with them, which narrows the chemical potentials' range or fixes them.", "At a charge of 0 the defect can capture a hole from the valence-band top, which frees 2.43 eV. Its luminescence isn't settled, since its levels aren't, so these numbers are only for information. The atoms then move, by 14.3 amu^½ Å in mass-weighted distance, and give 1.15 eV to phonons, so the emission peaks at 1.28 eV. Of that relaxation, 0.22 eV is the correction for the cell's size, mostly for the ions' polarisation beyond it. The motion and its forces are only those within the cell. By the forces that set off that motion, the phonons' mean energy is 42 meV, and so the Huang–Rhys factor is 28. That makes the band 0.52 eV wide at half its height in the cold, and 0.63 eV at 300 K. The two states' parabolas cross 0.35 eV up, which is the classical barrier to capture without light. Any error in HSE06's gap passes into these energies.", "At a charge of +2 and 0 at least one starting structure didn't settle, or rearranged the whole cell, and is left out. It didn't settle on every site, so a lower one may have been missed. No run was made at a negative charge, since the search stops where PBEsol shows no level of the defect's own for more electrons, so such a state isn't ruled out.", "These further numbers aren't settled. A state at a charge of +2 isn't counted, since the whole cell rearranged. If it is counted, then by r²SCAN+rVV10's own states, at +2, +1 and 0, (+2/+1) lies 0.08 eV above the valence-band top.", "The remaining notes are on the crystal's structure and ground state.", "Its volume ends 6% smaller and its cell's b ends 6% shorter than in the measured structure from which it began. The calculation leaves out thermal and zero-point expansion.", "The ground state's band edges weren't searched for again with spin–orbit coupling, so its gap with that may be too wide."]}, "run_times": {"this_property": ["Our DFT code, r²SCAN single point (48 atoms, 12 k-points): 36 s on 4 vCPUs (AMD EPYC).", "Our DFT code, r²SCAN single point (48 atoms, 60 k-points): 34 s on 16 vCPUs (AMD EPYC).", "Our DFT code, r²SCAN single point with band energies, 3 runs (48 atoms): from 19 s (12 k-points, bands at 9 k-points) to 34 s (12 k-points, bands at 38 k-points) on 16 vCPUs (AMD EPYC), summing to 81 s.", "Our DFT code, HSE06 single point with band energies (48 atoms, 6 k-points, bands at 2 k-points): 3.7 min on 32 vCPUs (AMD EPYC).", "Our DFT code, r²SCAN DFPT Γ-point phonons, permittivity and Born charges with their ground state (48 atoms, 12 k-points, further k-points of its own for the field's response): 4.4 min on 16 vCPUs (AMD EPYC).", "pydefect, finite-size charge corrections, 8 runs: 2 to 3 s each on 4 vCPUs (AMD EPYC), summing to 21 s.", "Its runs, timed or not, include those on the perfect crystal, and any on an element, but not those behind its hull of competing phases."]}}